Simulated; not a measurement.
{"formula": "Sr7W4O19", "space_group": "C2/m", "property": "Bader charges", "method": {"name": "r²SCAN, with Bader's analysis of the density", "program": "our DFT code", "known_error": "In our tests on over 100 crystals, our DFT code's and VASP's mean charges of an element differed by 0.01 e in the median, and by about 0.3 e at most, in perchlorates, where our DFT code's match a calculation with all the electrons."}, "notes": ["Sites are numbered by element in the order of the structure's list, and are given only where an element's atoms differ by 0.05 e or more.", "A Bader charge is not an oxidation state: in a salt it's usually smaller, and in an alloy it also counts how the atoms share the space.", "Our own script averages the atoms' charges, and gives any maximum of the density on a bond between two like atoms of a non-metal or metalloid to those atoms.", "The values leave out spin–orbit coupling.", "The remaining notes are on the crystal's structure and ground state.", "In a wide-gap oxide of Ti, V, Nb, Ta, Mo or W, the gap in r²SCAN is typically 0 to 15% below the measured edge of absorption, by our tests."], "structure": {"cell": {"a": 13.728, "b": 5.597, "c": 10.442, "beta": 98.17}, "sites": [["Sr", "2a", 0, 0, 0], ["Sr", "4i", 0.0829, 0, 0.6615], ["Sr", "4i", 0.2924, 0, 0.9125], ["Sr", "4i", 0.3604, 0, 0.5474], ["W", "4i", 0.1748, 0, 0.2825], ["W", "4i", 0.4638, 0, 0.1808], ["O", "2b", 0, 0.5, 0], ["O", "4i", 0.1007, 0, 0.4277], ["O", "4i", 0.1949, 0, 0.1118], ["O", "4i", 0.4535, 0, 0.3559], ["O", "8j", 0.0713, 0.2598, 0.2149], ["O", "8j", 0.1219, 0.2549, 0.8706], ["O", "8j", 0.2426, 0.2582, 0.6539]], "relaxed_in": "r²SCAN", "starting_structure": "a calculated one from the Materials Project"}, "values": {"mean_charges_e": {"Sr": 1.65, "W": 3.09, "O": -1.26}, "charges_of_unlike_sites_e": {"O1": -1.33, "O2": -1.32, "O3": -1.21, "O4": -1.25, "O5": -1.33, "O6": -1.21, "O7": -1.22}, "mean_basin_volumes_Å3": {"Sr": 16.0, "W": 8.6, "O": 13.2}}, "ground_state": {"method": "r²SCAN", "program": "our DFT code", "energy_above_hull_meV_per_atom": 4, "magnetic_order": "none"}, "run_times": {"this_property": ["Our DFT code, r²SCAN single point with Bader charges (30 atoms, 98 k-points): 21 s on 16 vCPUs (AMD EPYC)."]}}